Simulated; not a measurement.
{"formula": "Sr2YGeS5", "space_group": "Cmc2_1", "property": "orbital make-up of the electronic states", "method": {"name": "r²SCAN, with Löwdin's projections of the states", "program": "our DFT code", "known_error": "In our tests on 61 crystals, our DFT code and VASP agreed within 0.05 eV on a centre and 1 point on a share nine times in ten, but another choice of orbitals often changes a share by 10 to 60% of itself, and typically moves a centre by 0.1 eV, or by 0.3 for an early metal's d and 0.7 for a metal's p."}, "notes": ["Our DFT code projects the states on free atoms' orbitals, made orthogonal by Löwdin's method, and our own script averages over energy, so counts and shares are approximate.", "A shell's centre is the mean energy of the middle 80% of its filled states, over all its element's atoms, and its marks are the means around their 10% and 90% points. Its count includes its share of the bonds, so a formally empty shell has one too.", "Energies are from the Fermi level, and states are counted down to −17 eV. A shell may have gaps between its marks, so its centre is a mean and needn't be a level. Weight in a distant band can pull a mark far out, and the centre too.", "Densities of states are of both spins, and are converged to about 5%, except beside narrow peaks and in dips. Those at the Fermi level are averaged over about 0.1 eV, so beside a steep edge they take in its tail.", "The rest of the states lies in shells that aren't named, such as most elements' outer s, or in no orbital, as between the atoms. Most metals' empty p shells aren't projected on, so their neighbours' counts and shares take in part of that weight.", "The empty d shell of Sr is projected on for the shares, and not for the counts.", "The d shells of Sr and Y are wide enough to take in part of the neighbours' states, so their weight in the filled states and at the Fermi level can be too high."], "values": {"filled_shells": {"Y 4d": {"electrons_per_atom": 1.7, "centre_eV": null, "lower_mark_eV": null, "upper_mark_eV": -3.0}, "Ge 4s": {"electrons_per_atom": 1.5, "centre_eV": -9.5, "lower_mark_eV": -15.5, "upper_mark_eV": -1.3}, "Ge 4p": {"electrons_per_atom": 2.1, "centre_eV": null, "lower_mark_eV": null, "upper_mark_eV": -2.6}, "S 3p": {"electrons_per_atom": 4.9, "centre_eV": -3.8, "lower_mark_eV": -5.8, "upper_mark_eV": -2.6}}, "states_at_the_fermi_level_per_eV_per_atom": 0.038, "mean_states_per_eV_per_atom_in_ranges_from_the_fermi_level": {"−1.5 to 0 eV": 0.045, "−0.3 to 0 eV": 0.039, "0 to 0.3 eV": 0.042, "0 to 1.5 eV": 0.14}, "shares_at_the_fermi_level_percent": {"S 3p": 38, "Ge 4s": 30, "Ge 4p": 14, "Y 4d": 5, "Sr 4d": 3, "the rest": 10}, "states_at_the_fermi_level_per_eV_per_atom_of_its_element": {"Sr 4d": 0.006, "Y 4d": 0.016, "Ge 4s": 0.1, "Ge 4p": 0.047, "S 3p": 0.026}}, "structure": {"cell": {"a": 4.203, "b": 17.405, "c": 12.071}, "sites": [["Sr", "4a", 0, 0.1168, 0], ["Sr", "4a", 0, 0.1241, 0.3548], ["Y", "4a", 0, 0.2054, 0.656], ["Ge", "4a", 0, 0.4471, 0.2445], ["S", "4a", 0, 0.0409, 0.6646], ["S", "4a", 0, 0.2962, 0.0107], ["S", "4a", 0, 0.3189, 0.3111], ["S", "4a", 0, 0.3552, 0.6756], ["S", "4a", 0, 0.4983, 0.9128]], "relaxed_in": "r²SCAN", "starting_structure": "a calculated one from the Alexandria database"}, "ground_state": {"method": "r²SCAN", "program": "our DFT code", "energy_above_hull_meV_per_atom": 64, "magnetic_order": "none"}, "notes_on_the_results": {"notes": ["Part of Y 4d lies far down, among the s bands, which pull its lower mark down to −13.4 eV, and can pull its centre too, which comes out at −5.08 eV, so neither is given as a value.", "Part of Ge 4p lies far down, among the s bands, which pull its lower mark down to −14.3 eV, and can pull its centre too, which comes out at −7.31 eV, so neither is given as a value.", "Within 1.5 eV of the Fermi level the density of states, per eV and atom and averaged over about 0.1 eV, is highest (0.49) at the upper end of that range. Within 1.5 eV of the Fermi level it is lowest (0.038) at the Fermi level."]}, "run_times": {"this_property": ["Our DFT code, r²SCAN single point with density of states, 2 runs (18 atoms, 243 k-points, 1,536-point k-mesh for the density of states): 3.2 to 3.4 min each on 16 vCPUs (AMD EPYC).", "Of these, the runs added for the analysis of the shells (methods run: r²SCAN) used 51 vCPU-minutes.", "Of these, the runs added for the analysis of the Fermi level (methods run: r²SCAN) used 55 vCPU-minutes.", "A calculation may also rest on runs that weren't added for it."]}}